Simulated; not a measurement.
{"film": "NbSi2", "face": "NbSi₂(10-12)", "precursor": "Nb(CH3)3Cl2", "co_reactants": ["Si2H6"], "about": "A calculated cycle of thermal atomic layer deposition (ALD), in growth on one face of the film itself, so it says nothing of nucleation on another material. Its values are calculated, and use a measurement only where they say so. The precursor and the process may never have been tried, and volatility wasn't calculated. * marks an adsorbed species, (g) a gas and (s) a solid. Formulas show which atoms are joined, and no multiple bonds.", "caveat": "In rev-vdW-DF2's tests of this slab with Cl, CO and an adatom, a finer k-mesh than the energies' moved an energy of adsorption by up to 0.006 eV (0.5%), a wider cell (where the site was the same) by 0.01 eV (1.0%), and more held layers by 0.03 eV (2.5%), where the percentages are of those energies' mean size.", "series": ["Thermal ALD on NbSi₂(10-12) with Si2H6, in which the metal's precursor changes", "Thermal ALD on NbSi₂(10-12) from Nb(CH3)3Cl2, in which the co-reactant changes", "Thermal ALD from Nb(CH3)3Cl2 and Si2H6, in which the film or its face changes"], "method": {"slab": "The slab was cut from the crystal at rev-vdW-DF2's lattice (a = 4.810, c = 6.607 Å), and is 7.6 Å thick, with its lowest 52% of atoms held and Si outermost. In rev-vdW-DF2 it had the lowest surface energy, by only 1 to 3%, of 24 endings of 6 low-index faces that aren't polar, each in its smallest cell, at chemical potentials midway between those of the film's equilibria with its two neighbouring solids.", "dft": "Plane-wave PAW DFT in our DFT code. Each adsorbed fragment and each step was calculated alone on a slab about 11 to 14 Å wide. Learned potentials proposed poses and paths, and rev-vdW-DF2 gave the structures and the adsorbates' harmonic vibrations. r²SCAN+rVV10, optB88-vdW and RPBE are single points on those. optB88-vdW is close kin to rev-vdW-DF2, so their agreement shows little. RPBE has no dispersion, and can leave a molecule unbound on those structures, which acts as a false barrier to its landing, so its kinetics means little for bulky precursors.", "network": "The steps were listed by rule: the loss of each ligand, the scissions of small fragments, chosen transfers of H and of ligands, and the ways to volatile products. A step outside that list may be faster. A metal complex or silane that any of our cycles doses is taken only in the pose in which it lands, even where a step makes it on the face. Some have a form that is lower by 0.2 to about 2 eV, so such a step can be far too slow. No step here joins C* to C2*, which can matter. ", "rates": "Harmonic transition-state theory, on the adsorbates' own modes less a saddle's lowest, with those under 50 cm⁻¹ raised to that, and ideal gases with their full entropy. There's no tunnelling, and equivalent paths count once. Diffusion and a molecule's landing in its adsorbed state are assumed to have no barrier. An atom joins or leaves a solid, with no barrier, as a bare adatom. On a flat face a lone one usually lies well above the solid, so the last ligand may leave more easily at a real step or island. A metal atom can also do so with one of the face's O, as at a kink, and in a further run with one halogen. Either can give etching, which may or may not be real. Where DFT's layers of a compound film's own elements, or of Al or Zn, gather into islands, atoms also pass straight between those and the solids, which can speed etching as well as growth, though a step's values are a lone adatom's. Other atoms first have to leave theirs.", "simulation": "Our own mean-field rate equations, with 15 sites a nm² and nothing fitted to measurements, ran from the clean face for up to 100 cycles. Residues can go on building up for thousands, so even a growth that isn't marked as still changing may later fall, or stop. By-products never return, one with a metal, Si or B but no C or H leaves no faster than its vapour pressure in that functional allows (where it isn't also a reactant, and the calculated solids and 100 Pa of O2 can make it up; RPBE's is often many powers of ten above the others', and can give false etching), and the face keeps its structure. In a cycle, residues stay on top and block the face, and a solid that their chemical potentials favour is only noted. The precursor was also run by itself, on the steps that all its cycles on this face share, and once more with its metal's carbides, nitrides, oxides and phosphides free to grow and one atomic layer of the film within reach. Any carbon of its own can also become graphite, with no barrier, in a third such run, and in no other. In those three its own O, and its N except on a nitride, are crowded as its other fragments are. No other solid has a surface of its own, so the model can miss the growth of an oxide that ends a real window. The cycles ended sooner only where they repeated exactly, or were very slow to integrate. Any others are marked as still changing if their deposit varied by over 5% plus 0.005 atoms a nm² in the last 30, unless they swing. A swing's mean can depend on the time steps. The metal and each calculated compound of the film's two elements can grow, with no barrier to nucleation or to mixing, though a bare metal atom reaches a compound only through its pure solid, and one atomic layer of the earlier film can react in each cycle, or in the whole of a reactant's run by itself. Many windows rest on that depth. Si or B that nothing takes up stays adsorbed, so its dose limits itself by assumption. Bare foreign adatoms that are under 1e-20 a site name no solid, unless the face also holds islands of them, or bare carbon chains.", "crowding": "A fragment's binding weakens as in DFT's layers of it, or of one with the same two or more atoms other than H, and steeply beyond the densest, which a small cell can make too sharp for a large ligand. Any other, and NH3, is raised by the layer's spreading pressure times its van der Waals footprint, and if it's volatile by at most its binding. Any attraction in DFT's layers is left out, unless single atoms gather into islands. A gas with a calculated vapour pressure counts as volatile above 1e-4 Pa, a sharp switch that can itself start or stop the growth. Only this cycle's own layers lend their curves, so another cycle on this face may crowd the same fragment differently. A molecule that may lie on top of the layer takes almost no room, so one that evaporates slowly can pile up past a layer. A metal complex's saddle is raised as its reactants are, and any other by the mean of its two sides. There are no hydrogen bonds between unlike species, so NH3 and H2O are hindered too much. In 5678 of our rev-vdW-DF2 calculations of a fragment or a saddle in a layer of another, made after this rule was chosen, the mean rise was 0.52 eV, and 0.80 eV by this rule, whose mean error was 0.50 eV (77% of the rises' mean size). 40% of those layers were of O, CO, Cl or F, and 75% on pure metals. A full layer can jam, since a step's products need their whole size in it, which can give a false lack of growth. Growth can be very sensitive to those sizes: making one residue 7% smaller cut one cycle's a hundredfold, and giving fragments that differ only in H their own sizes, in place of one, moved some onsets by over 200 K, in several functionals alike. The model also assumes that H crowds only H, that bare metal atoms crowd only each other, that a co-reactant's own O, N, halogen, Si, B, Al or Zn species crowd only each other (but for O beside a halide or oxide precursor), and that all the rest crowd each other. In DFT's layers those groups do crowd each other. The assumption stands in for a real layer's defects and for reactions on top of it, so the groups' amounts can add up to more than a real face holds. One further run has a single group."}, "checks_against_measurements": ["This model missed our pass mark against published processes (70% of each outcome right, and temperatures within 50 K, better than guessing their median and 75% in order). So did an earlier version, whose cases guided its changes. It ran at its own doses, on flat faces, and is fitted to no case, but wasn't built blind to any. Growth counted, self-limited or not, at any temperature that the paper tried, unless one foreign solid stayed favoured. The figures are rev-vdW-DF2's. Its new cases are too few for a pass. Of 6 processes that grew the metal, it grew it in 3, but all of those are just old cases with one more dose. In 6 that grew an oxide or a nitride, it grew no metal, but nothing else either. For 7 precursors, its temperatures of decomposition were a mean 219 K from the published ones (42% of the absolute temperature; +162 K with its sign), or 120 K (23%; +40 K) if their carbon can become graphite, against 85 K for guessing their median. Many of the published ones are only upper bounds, and one is disputed. On the old cases, which are no test of the changes, it grew the metal in 19 of the 24 that did (RPBE in 4, and rev-vdW-DF2 in 2 if every adsorbate crowds every other), and wrongly in 3 of the 11 that didn't. It was off by 78 K (16%; +58 K) in 18 lowest reported temperatures of growth, against 47 K for guessing, and by 267 K (50%; +255 K) in 8 of decomposition, or 126 K (24%; +37 K) with graphite, against 86 K. Temperatures outside 50 to 650 °C count as those ends, and without graphite 9 of the 15 precursors didn't decompose below 650 °C. Most of the processes that grew the metal burn the ligands of Ru, Rh or Ir, and none confirms the model's growth from a chloride, or of a silicide or an aluminide.", "Against the tabulated enthalpies of 26 whole reactions of 12 precursors (halides, carbonyls and RuO₄), for each molecule of precursor, the mean absolute error was 1.57 eV (47% of the mean size) in rev-vdW-DF2, 1.59 (47%) in r²SCAN+rVV10, 1.94 (57%) in optB88-vdW and 1.76 (52%) in RPBE. Every one was too far uphill in every method, so the methods' spread doesn't show this error. VASP repeated three of them in all but RPBE, and was a further 0.05 to 0.36 eV uphill (2% to 13% of the error). In rev-vdW-DF2, 93 differences between them of over 0.3 eV (5.1 on average) were 15% off, and 95% had the right sign. So rev-vdW-DF2 missed our pass mark (0.5 eV and 15%). For 3 that burn two precursors' ligands, the mean absolute error was 5.53 eV (8.9% of the mean size) in rev-vdW-DF2, 4.46 (7.1%) in r²SCAN+rVV10, 5.67 (9.1%) in optB88-vdW and 4.88 (7.8%) in RPBE. So rev-vdW-DF2 missed our pass mark (the same).", "Against 15 barriers of small molecules on Ru, Rh, Ir and NiAl, derived from measurements (three are those of functionals that match molecular beams, one of them RPBE), the mean absolute error was 0.41 eV (46% of the mean size) in rev-vdW-DF2, 0.50 (55%) in r²SCAN+rVV10, 0.35 (39%) in optB88-vdW and 0.16 (18%) in RPBE. On average rev-vdW-DF2 put the 7 from the gas 0.56 eV (77%) too low, the 5 splittings on the surface 0.29 eV (31%) too low and the 3 recombinations 0.28 eV (22%) too high. In rev-vdW-DF2, 29 differences between them of over 0.2 eV (0.87 on average) were 58% off, and 86% had the right sign. So rev-vdW-DF2 missed our pass mark (0.2 eV and 25%, with differences under 50% off and 85% right in sign). RPBE met it. Trends between faces are barely tested. No measured case had a halogen, a precursor or a large ligand, or was on Mo or a silicide.", "Against 9 binding energies of H, O and small molecules on Ru, Rh and Ir, derived from measurements, the mean absolute error was 0.33 eV (29% of the mean size) in rev-vdW-DF2, 0.49 (43%) in r²SCAN+rVV10, 0.33 (29%) in optB88-vdW and 0.29 (25%) in RPBE. In rev-vdW-DF2, all of them were too strong. RPBE's error is mostly that of NH₃ and two alkanes, which it binds too weakly or not at all. So rev-vdW-DF2 missed our pass mark (0.2 eV and 25%, with differences under 50% off and 85% right in sign). Trends between faces are barely tested. No measured case had a halogen, a precursor or a large ligand, or was on Mo or a compound."], "this_network": {"fragments": 60, "steps": {"with a saddle": 91, "with an estimated top": 4, "dropped, since a fragment of theirs falls apart by itself": 1}, "layers": 12}, "how_steps_are_given": "All are for the bare face, and count from reactants that lie apart, so crowding changes them. A rate is the constant times each reactant's coverage, and a landing's is for one site at its dose's pressure. The lists of fastest steps rank only scissions, chosen transfers and desorption, and not additions or most other reverse steps, which may be faster.", "cycle": {"simulation": "rev-vdW-DF2's at 350 °C", "outcome": "self-limited growth, with solid C favoured; the precursor by itself deposits more if its residues can form NbC", "its last cycle's balance for each Nb atom, to two figures, without traces but with side reactions, which an endless supply of gas can make huge": "Nb(CH3)3Cl2(g) + 1.5 Si2H6(g) → NbSi2(s) + SiCl2(g) + 0.053 C2H4(g) + 1.4 C2H2(g) + 7.4 H2(g)", "route": "One closed route along that cycle's net flows, for one unit of NbSi2. Others run beside it, so its net reaction needn't be the balance.", "net": {"reaction": "Nb(CH3)3Cl2(g) + 3/2 Si2H6(g) → NbSi2(s) + SiCl2(g) + 3/2 C2H2(g) + 15/2 H2(g)", "electronic energy, and free energy at 200, 300 and 400 °C with each gas at 1 bar, in eV": {"rev-vdW-DF2": [3.09, -1.72, -2.56, -3.4], "r²SCAN+rVV10": [4.09, -0.73, -1.56, -2.41], "optB88-vdW": [3.57, -1.24, -2.08, -2.92], "RPBE": [3.49, -1.32, -2.15, -3.0]}, "by_other_methods": {"about": "Enthalpy at 298 K, partly from measurement. The gases and the solid's free atoms are in each method, in Gaussians, with rev-vdW-DF2's vibrations. It has no spin–orbit coupling, whose lowering of a heavy atom would put deposition further downhill. No rate or simulation uses it. Against the tabulated enthalpies of 12 reductions of gaseous halides and oxides by H₂, the mean absolute error was 0.46 eV (20% of the mean size) in ωB97M-V, 0.55 (23%) in ωB97M(2) and 0.35 (15%) in CCSD(T). So ωB97M-V missed our pass mark (0.5 eV and 15%). On the 26 reactions by which the slabs' methods were checked, the mean absolute error was 0.72 eV (21% of the mean size) in ωB97M-V, 0.85 (25%) in ωB97M(2) and 0.32 (9.4%) in CCSD(T). On the 3 that burn ligands, the mean absolute error was 1.68 eV (2.7% of the mean size) in ωB97M-V, 1.68 (2.7%) in ωB97M(2) and 0.32 (2.1%) in CCSD(T) (on the 1 that gave a value). No scored case had Rh or Ir.", "enthalpy_at_25_°C_eV": {"CCSD(T)": 1.76, "ωB97M-V": 1.8, "ωB97M(2)": 1.98}}}, "doses": [{"dose": "Nb(CH3)3Cl2", "sum": "Nb(CH3)3Cl2(g) + 3 Si* → NbSi2(s) + SiCl2(g) + 3/2 C2H2(g) + 3 H2(g)", "steps": [{"step": "Nb(CH3)3Cl2(g) → Nb(CH3)3Cl2*", "rev-vdW-DF2": [-1.72, 0.0, 3.7, 3.7, 3.7], "r²SCAN+rVV10": [-1.68, 0.0, 3.7, 3.7, 3.7], "optB88-vdW": [-1.56, 0.0, 3.7, 3.7, 3.7], "RPBE": [0.41, 0.41, -9.9, -9.0, -8.2]}, {"step": "Nb(CH3)3Cl2* → Nb(CH3)2Cl2* + CH3*", "rev-vdW-DF2": [-1.55, 0.16, 11.4, 11.7, 11.9], "r²SCAN+rVV10": [-1.71, 0.17, 11.3, 11.7, 11.9], "optB88-vdW": [-1.53, 0.16, 11.4, 11.7, 11.9], "RPBE": [-1.63, 0.15, 11.6, 11.9, 12.1], "bonds_at_the_saddle": "Nb–C 3.10 Å", "log10_prefactor": 13.2}, {"step": "Nb(CH3)2Cl2* → Nb(CH3)Cl2* + CH3*", "note": "Its top isn't a converged saddle, but is held where a learned potential's was.", "rev-vdW-DF2": [-1.06, 0.02, 12.5, 12.6, 12.6], "r²SCAN+rVV10": [-1.36, 0.02, 12.5, 12.6, 12.6], "optB88-vdW": [-1.02, 0.01, 12.7, 12.7, 12.7], "RPBE": [-1.37, 0.01, 12.7, 12.7, 12.7], "log10_prefactor": 12.8}, {"step": "Nb(CH3)Cl2* → Nb(CH3)Cl* + Cl*", "rev-vdW-DF2": [-0.02, 0.52, 7.6, 8.5, 9.2], "r²SCAN+rVV10": [0.04, 0.71, 5.6, 6.9, 7.8], "optB88-vdW": [0.04, 0.55, 7.3, 8.3, 9.0], "RPBE": [-0.12, 0.46, 8.2, 9.1, 9.7], "bonds_at_the_saddle": "Nb–Cl 3.41 Å", "log10_prefactor": 13.1}, {"step": "Nb(CH3)Cl* → NbCl* + CH3*", "rev-vdW-DF2": [-0.58, 0.57, 7.2, 8.3, 9.0], "r²SCAN+rVV10": [-0.67, 0.68, 6.0, 7.3, 8.2], "optB88-vdW": [-0.57, 0.53, 7.6, 8.6, 9.3], "RPBE": [-0.64, 0.5, 7.9, 8.9, 9.5], "bonds_at_the_saddle": "Nb–C 3.50 Å", "log10_prefactor": 13.3}, {"step": "NbCl* → Nb* + Cl*", "rev-vdW-DF2": [0.78, 1.2, -0.6, 1.6, 3.2], "r²SCAN+rVV10": [0.58, 1.29, -1.5, 0.9, 2.6], "optB88-vdW": [0.82, 1.22, -0.8, 1.4, 3.0], "RPBE": [1.02, 1.38, -2.5, 0.1, 1.9], "bonds_at_the_saddle": "Nb–Cl 3.40 Å", "log10_prefactor": 12.2}, {"step": "CH3* → CH2* + H*", "times": "3", "rev-vdW-DF2": [0.09, 0.91, 4.4, 5.9, 6.9], "r²SCAN+rVV10": [0.06, 0.94, 4.1, 5.6, 6.7], "optB88-vdW": [0.11, 0.94, 4.1, 5.6, 6.7], "RPBE": [0.25, 0.93, 4.2, 5.7, 6.7], "bonds_at_the_saddle": "C–H 1.76 Å", "log10_prefactor": 13.9}, {"step": "CH2* → CH* + H*", "times": "3", "rev-vdW-DF2": [-0.16, 0.54, 8.4, 9.2, 9.8], "r²SCAN+rVV10": [-0.18, 0.64, 7.4, 8.4, 9.1], "optB88-vdW": [-0.17, 0.58, 8.0, 8.9, 9.5], "RPBE": [-0.1, 0.6, 7.8, 8.7, 9.4], "bonds_at_the_saddle": "C–H 1.62 Å", "log10_prefactor": 14.0}, {"step": "2 CH* → C2H2*", "times": "3/2", "rev-vdW-DF2": [0.37, 1.13, 1.4, 3.5, 5.0], "r²SCAN+rVV10": [0.37, 1.32, -0.6, 1.9, 3.6], "optB88-vdW": [0.4, 1.22, 0.5, 2.7, 4.3], "RPBE": [0.22, 1.16, 1.1, 3.3, 4.8], "bonds_at_the_saddle": "C–C 1.82 Å", "log10_prefactor": 13.4}, {"step": "C2H2* → C2H2(g)", "times": "3/2", "rev-vdW-DF2": [2.67, 2.67, -10.6, -5.8, -2.4], "r²SCAN+rVV10": [2.96, 2.96, -13.6, -8.3, -4.5], "optB88-vdW": [2.61, 2.61, -9.9, -5.2, -1.9], "RPBE": [2.07, 2.07, -4.2, -0.5, 2.1], "log10_prefactor": 17.8}, {"step": "Cl* + Si* → SiCl*", "rev-vdW-DF2": [0.1, 0.79, 4.6, 6.1, 7.1], "r²SCAN+rVV10": [0.1, 1.0, 2.4, 4.3, 5.5], "optB88-vdW": [0.16, 0.87, 3.8, 5.4, 6.5], "RPBE": [0.0, 0.83, 4.2, 5.8, 6.8], "bonds_at_the_saddle": "Si–Cl 2.62 Å", "log10_prefactor": 13.0}, {"step": "SiCl* + Cl* → SiCl2*", "rev-vdW-DF2": [0.88, 1.09, 1.5, 3.5, 4.9], "r²SCAN+rVV10": [0.96, 1.26, -0.4, 2.0, 3.6], "optB88-vdW": [0.76, 1.07, 1.7, 3.7, 5.1], "RPBE": [0.69, 0.96, 2.9, 4.7, 5.9], "bonds_at_the_saddle": "Si–Cl 2.34 Å", "log10_prefactor": 13.1}, {"step": "SiCl2* → SiCl2(g)", "rev-vdW-DF2": [2.05, 2.05, -4.3, -0.7, 1.8], "r²SCAN+rVV10": [2.34, 2.34, -7.4, -3.3, -0.4], "optB88-vdW": [2.02, 2.02, -4.0, -0.4, 2.0], "RPBE": [1.42, 1.42, 2.5, 4.9, 6.5], "log10_prefactor": 17.3}, {"step": "2 H* → H2*", "times": "3", "note": "Its top is the highest of several saddles.", "rev-vdW-DF2": [0.68, 1.35, -0.7, 1.9, 3.7], "r²SCAN+rVV10": [0.78, 1.51, -2.5, 0.4, 2.5], "optB88-vdW": [0.68, 1.31, -0.3, 2.2, 4.0], "RPBE": [0.61, 1.27, 0.1, 2.6, 4.3], "bonds_at_the_saddle": "H–H 0.77 Å", "log10_prefactor": 13.7}, {"step": "H2* → H2(g)", "times": "3", "rev-vdW-DF2": [0.23, 0.23, 13.0, 13.1, 13.1], "r²SCAN+rVV10": [0.3, 0.3, 12.4, 12.8, 13.1], "optB88-vdW": [0.16, 0.16, 13.0, 13.1, 13.1], "RPBE": [0.02, 0.02, 13.0, 13.1, 13.1], "log10_prefactor": 15.1}, {"step": "Nb* → Nb(s)", "reaction_energy_eV": {"rev-vdW-DF2": -0.3, "r²SCAN+rVV10": 0.05, "optB88-vdW": -0.34, "RPBE": -0.16}}, {"step": "1/2 Nb(s) + Si* → 1/2 NbSi2(s)", "times": "2", "reaction_energy_eV": {"rev-vdW-DF2": -0.68, "r²SCAN+rVV10": -0.78, "optB88-vdW": -0.56, "RPBE": -0.66}}]}, {"dose": "Si2H6", "sum": "3/2 Si2H6(g) → 9/2 H2(g) + 3 Si*", "steps": [{"step": "Si2H6(g) → Si2H6*", "times": "3/2", "rev-vdW-DF2": [-0.98, 0.0, 5.0, 5.0, 4.9], "r²SCAN+rVV10": [-1.0, 0.0, 5.0, 5.0, 4.9], "optB88-vdW": [-0.82, 0.0, 5.0, 5.0, 4.9], "RPBE": [-0.14, 0.0, 2.7, 2.5, 2.5]}, {"step": "Si2H6* → SiH3SiH2* + H*, with no saddle by assumption", "times": "3/2", "note": "Many starts of Si2H6* fell apart as they relaxed on the learned potential PET-MAD, so the simulation lets it split and rejoin with no saddle, beside any path that has one. DFT didn't test that.", "reaction_energy_eV": {"rev-vdW-DF2": -1.02, "r²SCAN+rVV10": -1.2, "optB88-vdW": -0.77, "RPBE": -0.79}}, {"step": "SiH3SiH2* → SiH2* + SiH3*", "times": "3/2", "rev-vdW-DF2": [-0.34, 0.84, 4.1, 5.8, 6.9], "r²SCAN+rVV10": [-0.31, 0.93, 3.2, 5.0, 6.2], "optB88-vdW": [-0.48, 0.59, 6.8, 8.0, 8.8], "RPBE": [-0.38, 0.87, 3.8, 5.5, 6.6], "bonds_at_the_saddle": "Si–Si 3.87 Å", "log10_prefactor": 13.2}, {"step": "SiH3* → SiH2* + H*", "times": "3/2", "rev-vdW-DF2": [-0.4, 0.15, 12.4, 12.5, 12.6], "r²SCAN+rVV10": [-0.42, 0.2, 11.9, 12.1, 12.3], "optB88-vdW": [-0.23, 0.34, 10.4, 10.9, 11.2], "RPBE": [-0.38, 0.17, 12.2, 12.3, 12.5], "bonds_at_the_saddle": "Si–H 2.27 Å", "log10_prefactor": 13.9}, {"step": "SiH2* → SiH* + H*", "times": "3", "rev-vdW-DF2": [-0.38, 0.03, 13.0, 13.1, 13.1], "r²SCAN+rVV10": [-0.47, 0.01, 13.0, 13.1, 13.1], "optB88-vdW": [-0.39, 0.04, 13.0, 13.1, 13.1], "RPBE": [-0.31, 0.08, 12.7, 12.8, 12.8], "bonds_at_the_saddle": "Si–H 1.97 Å", "log10_prefactor": 13.3}, {"step": "SiH* → Si* + H*", "times": "3", "rev-vdW-DF2": [0.01, 0.75, 6.1, 7.4, 8.3], "r²SCAN+rVV10": [0.0, 0.91, 4.4, 6.0, 7.1], "optB88-vdW": [-0.05, 0.79, 5.7, 7.1, 8.1], "RPBE": [0.01, 0.77, 5.9, 7.2, 8.2], "bonds_at_the_saddle": "Si–H 1.95 Å", "log10_prefactor": 14.0}, {"step": "2 H* → H2*", "times": "9/2", "values": "as above"}, {"step": "H2* → H2(g)", "times": "9/2", "values": "as above"}]}]}, "competing_reactions": {"fastest_steps_of_each_reactant_and_ligand": {"Nb(CH3)3Cl2*": [{"step": "Nb(CH3)3Cl2* → Nb(CH3)2Cl2* + CH3*", "values": "as above"}, {"step": "Nb(CH3)3Cl2* → Nb(CH3)3Cl* + Cl*", "rev-vdW-DF2": [-0.61, 0.26, 10.9, 11.4, 11.7], "r²SCAN+rVV10": [-0.8, 0.27, 10.9, 11.3, 11.7], "optB88-vdW": [-0.46, 0.27, 10.9, 11.3, 11.7], "RPBE": [-0.93, 0.19, 11.7, 12.0, 12.3], "bonds_at_the_saddle": "Nb–Cl 3.38 Å", "log10_prefactor": 13.7}, {"step": "Nb(CH3)3Cl2* → Nb(CH2)(CH3)2Cl2* + H*", "rev-vdW-DF2": [-0.79, 0.49, 9.0, 9.7, 10.2], "r²SCAN+rVV10": [-0.95, 0.53, 8.6, 9.3, 9.9], "optB88-vdW": [-0.72, 0.5, 8.9, 9.6, 10.1], "RPBE": [-1.09, 0.51, 8.7, 9.5, 10.0], "bonds_at_the_saddle": "C–H 1.76 Å", "log10_prefactor": 14.0}, {"step": "Nb(CH3)3Cl2* → Nb(CH3)3Cl2(g)", "rev-vdW-DF2": [1.72, 1.72, 4.0, 7.0, 9.1], "r²SCAN+rVV10": [1.68, 1.68, 4.4, 7.4, 9.4], "optB88-vdW": [1.56, 1.56, 5.6, 8.4, 10.2], "RPBE": [-0.41, 0.0, 13.0, 13.1, 13.1], "log10_prefactor": 22.1}], "Si2H6*": [{"step": "Si2H6* → SiH3SiH2* + H*", "rev-vdW-DF2": [-1.02, 0.0, 13.0, 13.1, 13.1], "r²SCAN+rVV10": [-1.2, 0.0, 13.0, 13.1, 13.1], "optB88-vdW": [-0.77, 0.01, 13.0, 13.1, 13.1], "RPBE": [-0.79, 0.01, 13.0, 13.1, 13.1], "bonds_at_the_saddle": "Si–H 1.92 Å", "log10_prefactor": 13.1}, {"step": "Si2H6* → 2 SiH3*", "rev-vdW-DF2": [-0.96, 0.22, 10.1, 10.5, 10.8], "r²SCAN+rVV10": [-1.08, 0.22, 10.1, 10.5, 10.8], "optB88-vdW": [-1.01, 0.29, 9.4, 9.9, 10.3], "RPBE": [-0.79, 0.33, 9.0, 9.6, 10.0], "bonds_at_the_saddle": "Si–Si 2.45 Å", "log10_prefactor": 12.5}, {"step": "Si2H6* → Si2H6(g)", "rev-vdW-DF2": [0.98, 0.98, 6.3, 8.1, 9.3], "r²SCAN+rVV10": [1.0, 1.0, 6.1, 7.9, 9.2], "optB88-vdW": [0.82, 0.82, 8.0, 9.5, 10.5], "RPBE": [0.14, 0.14, 13.0, 13.1, 13.1], "log10_prefactor": 16.7}], "CH3*": [{"step": "CH3* → CH2* + H*", "values": "as above"}, {"step": "CH3* → CH3(g)", "rev-vdW-DF2": [2.55, 2.55, -9.3, -4.8, -1.7], "r²SCAN+rVV10": [2.52, 2.52, -8.9, -4.5, -1.4], "optB88-vdW": [2.48, 2.48, -8.6, -4.2, -1.1], "RPBE": [2.03, 2.03, -3.7, -0.2, 2.3], "log10_prefactor": 17.7}]}, "the_precursor_alone": {"gases_given_off_less_taken_up_per_nm2": {"H2(g)": 12, "Nb(CH3)3Cl2(g)": -3.5, "C2H2(g)": 2.4, "HCl(g)": 0.98, "SiCl2(g)": 0.75, "NbCl4(g)": 0.12, "C2H4(g)": 0.086}, "left_on_each_nm2": {"SiCl*": 2.7, "CHC*": 1.9, "Cl*": 1.2, "C2*": 0.81, "Si*": 0.59, "SiCH3*": 0.14}, "one_of_its_routes": "3/7 NbSi2(s) + Nb(CH3)3Cl2(g) → 2/7 Nb5Si3(s) + 3/2 C2H2(g) + 3 H2(g) + 2 Cl*", "steps": [{"step": "Nb(CH3)3Cl2(g) → Nb(CH3)3Cl2*", "values": "as above"}, {"step": "Nb(CH3)3Cl2* → Nb(CH3)2Cl2* + CH3*", "values": "as above"}, {"step": "Nb(CH3)2Cl2* → Nb(CH3)Cl2* + CH3*", "values": "as above"}, {"step": "Nb(CH3)Cl2* → Nb(CH3)Cl* + Cl*", "values": "as above"}, {"step": "Nb(CH3)Cl* → NbCl* + CH3*", "values": "as above"}, {"step": "NbCl* → Nb* + Cl*", "values": "as above"}, {"step": "CH3* → CH2* + H*", "times": "3", "values": "as above"}, {"step": "CH2* → CH* + H*", "times": "3", "values": "as above"}, {"step": "2 CH* → C2H2*", "times": "3/2", "values": "as above"}, {"step": "C2H2* → C2H2(g)", "times": "3/2", "values": "as above"}, {"step": "2 H* → H2*", "times": "3", "values": "as above"}, {"step": "H2* → H2(g)", "times": "3", "values": "as above"}, {"step": "Nb* → Nb(s)", "values": "as above"}, {"step": "5/7 NbSi2(s) → 1/7 Nb5Si3(s) + Si*", "times": "2", "reaction_energy_eV": {"rev-vdW-DF2": 0.27, "r²SCAN+rVV10": 0.28, "optB88-vdW": 0.15, "RPBE": 0.23}}, {"step": "1/2 Nb(s) + Si* → 1/2 NbSi2(s)", "times": "2", "values": "as above"}]}, "by_thermodynamics": {"Nb(CH3)3Cl2": {"reaction": "5/6 NbSi2(s) + Nb(CH3)3Cl2(g) → 11/6 NbC(s) + 7/6 SiC(s) + 1/2 SiCl4(g) + 9/2 H2(g)", "electronic energy, and free energy at 200, 300 and 400 °C with each gas at 1 bar, in eV": {"rev-vdW-DF2": [-1.34, -3.97, -4.34, -4.73], "r²SCAN+rVV10": [-1.01, -3.64, -4.01, -4.39], "optB88-vdW": [-1.41, -4.04, -4.41, -4.79], "RPBE": [0.0, -2.62, -3.0, -3.38]}}, "Si2H6": {"reaction": "Si2H6(g) → 2 Si(s) + 3 H2(g)", "electronic energy, and free energy at 200, 300 and 400 °C with each gas at 1 bar, in eV": {"rev-vdW-DF2": [-0.58, -1.56, -1.74, -1.92], "r²SCAN+rVV10": [-0.48, -1.46, -1.64, -1.82], "optB88-vdW": [-0.52, -1.49, -1.67, -1.86], "RPBE": [-0.12, -1.1, -1.28, -1.46]}}}, "decomposition_in_the_gas": {"method": "Single points in Gaussian bases in our DFT code, on PBE0-D3(BJ) structures, for the single steps that a search with the learned potential OrbMol-v2 found likeliest. Saddles have transition-state theory's rates, and bonds that break without one a ceiling, from rejoining at every collision. Surfaces, chains and routes of several steps aren't counted, and can be far faster. Against 5 measured rates of silanes' and aluminium alkyls' eliminations at high pressure, the rates were off by a mean factor of 18.1 in ωB97M-V, 19.8 in PBE0-D3(BJ) and 86.0 in r²SCAN-D4. So ωB97M-V missed our pass mark (tenfold, with differences under 50% off and 85% right in sign). No transition metal's rate was checked, nor the slowing at low pressure. These rates aren't in the simulation.", "Nb(CH3)3Cl2": {"fastest_at_400_°C": "Nb(CH3)3Cl2 → Nb(CH3)2Cl2 + CH3", "doubts": ["The total lacks Nb(CH3)3Cl2 → Nb(CH3)Cl2 + C2H6, which has no rate but may be faster."], "log10 of a ceiling on the calculated channels' forward rate per second at 200, 300 and 400 °C": {"ωB97M-V": [-1.5, 2.0, 4.1], "PBE0-D3(BJ)": [-1.5, 2.0, 4.1], "r²SCAN-D4": [-1.4, 2.1, 4.1], "ωB97M(2)": [-2.2, 1.2, 3.6], "CCSD(T)": [-1.9, 1.4, 3.7]}}, "Si2H6": {"fastest_at_400_°C": "Si2H6 → SiH4 + SiH2", "doubts": ["Some of these results are doubtful; see the notes after them."], "log10 of the calculated channels' forward rate per second at 200, 300 and 400 °C": {"ωB97M-V": [-7.6, -3.8, -1.2], "PBE0-D3(BJ)": [-9.8, -5.4, -2.5], "r²SCAN-D4": [-9.9, -5.5, -2.6], "ωB97M(2)": [-8.0, -4.1, -1.5], "CCSD(T)": [-8.0, -4.1, -1.5]}, "notes_on_the_results": {"doubts": ["This molecule is one of the check's. At 327 °C and high pressure, ωB97M-V's rate for single molecules is 25 times too fast."]}}}}, "simulated_growth": {"about": "Simulated every 25 °C. Growth is the metal's atoms a nm² in the last cycle, and counts from 0.15. That deposit may then still be changing, by tenfold or more. What one reactant deposits otherwise is named at about that share, and etching is a net loss of the metal. Such rates assume an endless supply of gas. Self-limited growth needn't be saturated, since the cycle may clear the residues that stop a reactant by itself. A window is where growth is self-limited, the metal's share of the deposit is within 9 at.% of the film's, the precursor doesn't go on depositing with its residues, and no foreign solid is named. One is named only if it's favoured at the end of every dose (in unlimited growth, of the precursor's), among the elements and the incomplete set of compounds, nearly all binary, that were calculated. The face also has to hold over one atom a nm² of each of its foreign elements, even if only in whole ligands, so a solid may be favoured within a window too. Of several, the one that gains most for each of its atoms is named, though another may be more stable. All four functionals put every checked deposition from a halide, a carbonyl or RuO4 too far uphill, by about half of its enthalpy's mean size, so a lack of growth, or etching, may be false even where they agree.", "doubt": "Any metal from the precursor by itself grows at this compound face's rates, though it would soon cover the face, so such growth may be false. The precursor's carbon has no sink in the model's main runs, so any that stays shuts the face, and limits the growth by assumption. A lack of deposition by the precursor alone, or a window's upper end, is therefore no sign that it's stable. Near or below the simulated amounts of Si*, DFT's layers rebuild the face or react, so their saturation is unsure, and a real face may go on reacting.", "rev-vdW-DF2": {"Nb in a cycle": [0.0082, 0.022, 0.023, 0.072, 0.32, 0.87, 2.0], "Si in a cycle": [0.017, 0.045, 0.045, 0.14, 0.64, 1.7, 4.1], "Nb from the precursor alone, with no sink for its carbon": [0, 0.017, 0.015, 0.03, 0, 0.0051, 0.0069], "the same if its residues can form solids": [0, 0.017, 0.025, 0.038, 0.15, 0.45, 1.3], "Nb from the precursor alone, if its residues can form solids, and its carbon graphite, with no barrier": [0, 0.017, 0, 0.019, 0.2, 1.1, 4.1], "still_changing_in_the_last_cycle": "125 °C", "earlier_cycles_that_did_grow_where_the_last_doesn't,_if_ten_or_more": {"150 °C": 12}, "C left in broken ligands by its first dose": [5.2, 6.1, 6.7, 6.9, 6.8, 6.3, 5.5], "at_250_°C_where_the_cycles_give_no_growth": {"left_on_each_nm2": {"Si*": 8.9, "CHC*": 3.9, "SiCH3*": 2.3, "H*": 0.1}, "most_limiting_step": "C2H2* → C2H2(g), in the dose and purge of Nb(CH3)3Cl2. Its barrier on the bare face is 2.67 eV. Made ten times faster both ways, it raises the growth a few cycles later from 0.072 to 0.42, the most of 18 tried that pile up no residue."}}, "r²SCAN+rVV10": {"°C": [100, 150, 200, 250, 300, 350, 400], "Nb in a cycle": [0, 0.023, 0.017, 0.018, 0.046, 0.22, 0.62], "Si in a cycle": [0, 0.047, 0.034, 0.035, 0.092, 0.44, 1.2], "Nb from the precursor alone, with no sink for its carbon": [0, 0.01, 0, 0.013, 0.018, 0, 0], "the same if its residues can form solids": [0, 0.01, 0, 0.026, 0.024, 0.073, 0.26], "Nb from the precursor alone, if its residues can form solids, and its carbon graphite, with no barrier": [0, 0.01, 0, 0.021, 0.0096, 0.13, 0.66], "still_changing_in_the_last_cycle": "150 and 200 °C", "earlier_cycles_that_did_grow_where_the_last_doesn't,_if_ten_or_more": {"175 °C": 11}, "C left in broken ligands by its first dose": [4.7, 5.1, 5.6, 6.7, 6.6, 6.5, 6.2], "at_325_°C_where_the_cycles_give_no_growth": {"left_on_each_nm2": {"Si*": 11, "CHC*": 3.8, "SiCH3*": 1.6, "H*": 0.1}, "most_limiting_step": "C2H2* → C2H2(g), in the dose and purge of Nb(CH3)3Cl2. Its barrier on the bare face is 2.96 eV. Made ten times faster both ways, it raises the growth a few cycles later from 0.098 to 0.58, the most of 20 tried that pile up no residue."}}, "optB88-vdW": {"°C": [100, 150, 200, 250, 300, 350, 400], "Nb in a cycle": [0.014, 0.0096, 0.016, 0.077, 0.23, 0.58, 1.3], "Si in a cycle": [0.028, 0.019, 0.031, 0.15, 0.46, 1.2, 2.5], "Nb from the precursor alone, with no sink for its carbon": [0, 0.019, 0.009, 0.02, 0, 0, 0], "the same if its residues can form solids": [0, 0.019, 0.023, 0.024, 0.083, 0.23, 0.66], "Nb from the precursor alone, if its residues can form solids, and its carbon graphite, with no barrier": [0, 0.019, 0.015, 0.022, 0.15, 0.73, 2.5], "still_changing_in_the_last_cycle": "125 to 150 °C", "C left in broken ligands by its first dose": [4.6, 5.6, 6.5, 7.0, 6.7, 6.1, 5.5], "at_275_°C_where_the_cycles_give_no_growth": {"left_on_each_nm2": {"Si*": 11, "CHC*": 3.7, "SiCH3*": 1.3}, "most_limiting_step": "C2H2* → C2H2(g), in the dose and purge of Nb(CH3)3Cl2. Its barrier on the bare face is 2.61 eV. Made ten times faster both ways, it raises the growth a few cycles later from 0.14 to 0.53, the most of 18 tried that pile up no residue."}}, "RPBE": {"°C": [100, 150, 200, 250, 300, 350, 400], "Nb in a cycle": [0, 0, 0, 0, 0, 0, 0], "Si in a cycle": [0, 0, 0, 0, 0, 0, 0], "Nb from the precursor alone, with no sink for its carbon": [0, 0, 0, 0, 0, 0, 0], "Nb from the precursor alone, if its residues can form solids, and its carbon graphite, with no barrier": [0, 0, 0, 0, 0, 0, 0], "C left in broken ligands by its first dose": [0, 0, 0, 0, 0, 0, 0], "at_400_°C_where_the_cycles_give_no_growth": {"left_on_each_nm2": {"Si*": 14}, "most_limiting_step": "Nb(CH3)3Cl2* → Nb(CH3)3Cl* + Cl*, in the dose and purge of Nb(CH3)3Cl2. Its barrier on the bare face is 0.19 eV. Made ten times faster both ways, it raises the growth a few cycles later from 3.1e-08 to 1e-07, the most of 25 tried that pile up no residue."}}, "rev-vdW-DF2, if every adsorbate crowds every other": {"50 °C": "no growth of NbSi2", "75 °C": "no growth of NbSi2, with solid NbC favoured", "100 to 200 °C": "no growth of NbSi2, with solid SiC favoured", "225 to 275 °C": "no growth of NbSi2", "300 to 650 °C": "no growth of NbSi2; the precursor by itself deposits more if its residues can form NbC"}, "rev-vdW-DF2, if a metal atom can join or leave the film with one halogen, as at a kink": {"50 °C": "no growth of NbSi2, with solid SiC favoured", "75 to 100 °C": "no growth of NbSi2, with solid C favoured", "125 to 150 °C": "no growth of NbSi2, with solid SiC favoured", "175 °C": "no growth of NbSi2, with solid C favoured", "200 to 225 °C": "no growth of NbSi2, with solid SiC favoured", "250 °C": "no growth of NbSi2, with solid C favoured", "275 to 300 °C": "self-limited growth, with solid C favoured", "325 to 650 °C": "self-limited growth, with solid C favoured; the precursor by itself deposits more if its residues can form NbC"}}, "one_simulated_cycle": {"about": "Only the largest amounts are given.", "doses": [{"dose": "Nb(CH3)3Cl2", "gases_given_off_less_taken_up": {"H2(g)": 2.7, "C2H2(g)": 1.1, "Nb(CH3)3Cl2(g)": -0.87, "SiCl2(g)": 0.86}, "left_after_its_purge": {"Si*": 11, "CHC*": 3.3, "C2*": 0.33, "SiCH3*": 0.075}, "change_in_solids": {"NbSi2(s)": 0.87}}, {"dose": "Si2H6", "gases_given_off_less_taken_up": {"H2(g)": 3.8, "Si2H6(g)": -1.3, "C2H2(g)": 0.11, "C2H4(g)": 0.044, "CH4(g)": 0.0062}, "left_after_its_purge": {"Si*": 14, "CHC*": 3.2, "C2*": 0.31, "SiCH3*": 0.073}, "change_in_solids": {}}]}, "simulated_window_up_to_400_°C": {"rev-vdW-DF2": "none", "r²SCAN+rVV10": "none", "optB88-vdW": "none", "RPBE": "none", "agreement": "No functional has one.", "rev-vdW-DF2, if every adsorbate crowds every other": "none", "rev-vdW-DF2, if a metal atom can join or leave the film with one halogen, as at a kink": "none", "self-limited growth, without the window's other conditions": {"rev-vdW-DF2": "275 to 400 °C", "r²SCAN+rVV10": "350 to 400 °C", "optB88-vdW": "300 to 400 °C", "RPBE": "none"}}}